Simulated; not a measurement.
{"formula": "CaSnO3", "space_group": "R-3", "property": "point defect", "of": {"defect": "Sb on Sn's site"}, "method": {"name": "DD-RSH-CAM supercell at one k-point, with the atoms held where r²SCAN left them after a search in PBEsol, and corrected for its size", "program": "VASP 6.6.1, with our DFT code for the band gap and the permittivities, and pydefect 0.10.1 for the correction", "known_error": "Seventeen donors' levels were 0.19 eV from measured ones on average, but the six deeper than 0.1 eV were 0.4 off and the worst 1.7."}, "notes": ["Charges from +1 to −1 were calculated, in a supercell of 60 atoms whose images lie 9.8 Å apart. There, at one mean-value k-point, away from Γ, VASP relaxed nine defect structures with PBEsol, and then, with r²SCAN, the best at each charge that the defect held. A relaxation stops, often at its first step in the second functional, once it is predicted to gain under 4 meV more in the first or 8 meV in the second, and that gain is counted. One that runs out of steps may have up to 50 meV left. The size correction (after Kumagai and Oba) uses a static permittivity of 10.1.", "VASP then ran DD-RSH-CAM on four of the defect's structures and on the perfect cell, with the atoms held. Those are the states that were stable in r²SCAN or might become so, and the hybrid hasn't tested any other charge. The valence-band top is the perfect cell's highest level, moved by r²SCAN's step from its k-point to the true top, and the gap of 6.3 eV is DD-RSH-CAM's by our DFT code. These values leave out spin–orbit coupling, which hardly changes the ground state's gap. DD-RSH-CAM's share of exact exchange falls from 100% at short range to 28% at long range, which is the inverse of the crystal's electronic permittivity, and is half way between at 0.3 Å.", "Only the nearest neighbours are listed, so longer bonds may be left out.", "In our tests on nine oxides of Zn, Cd or main-group metals, DD-RSH-CAM's gap was always wider than the measured one, by 0.7 eV on average. So this gap may be too wide, and levels may lie nearer one edge or both than is given.", "The remaining notes are on the crystal's structure and ground state.", "A real form can lie above another if it is made at high pressure or temperature. DFT can also misrank two forms, as r²SCAN puts rutile above anatase, and hcp Co above bcc.", "The gap in r²SCAN is typically 20 to 30% too narrow, by our tests."], "caution": "Some of these results are doubtful; see the notes after them.", "structure": {"cell": {"a": 5.502, "c": 15.3}, "sites": [["Ca", "6c", 0, 0, 0.1376], ["Sn", "6c", 0, 0, 0.3456], ["O", "18f", 0.0195, 0.3885, 0.924]], "relaxed_in": "r²SCAN", "starting_structure": "a measured one from the Crystallography Open Database"}, "values": {"host_band_gap_eV": 6.32, "stable_charges": null, "transition_levels": [{"charges": "+1/-1", "above_valence_band_eV": null, "below_conduction_band_eV": null}]}, "ground_state": {"method": "r²SCAN", "program": "our DFT code", "energy_above_hull_meV_per_atom": 13, "magnetic_order": "none"}, "notes_on_the_results": {"notes": ["As the Fermi level rises through the gap, the defect's charge seems to go from +1 to −1. (+1/−1) isn't settled: at a charge of 0, the study in r²SCAN, with self-interaction taken out, traps its electron, and the hybrid binds it less than that study does, and by under 0.6 eV if at all, on a structure from that study. Whatever that state's energy, the charges +1 and −1 cross 5.72 eV above the valence-band top and 0.60 eV below the conduction-band bottom, so the donor level is at least that deep. The charge of −1 may not be stable at all, since the state at a charge of 0 may lie lower.", "Counting from the valence-band top, the study from r²SCAN's energies, in HSE06's gap of 4.8 eV, has (+1/0) at 3.91 eV; (0/−1) unsettled at 4.78 eV. That puts (+1/0) 0.89 eV below HSE06's conduction-band bottom. That study's energy at a charge of 0 isn't plain r²SCAN's, whose self-interaction tends to spread a carrier. The trapped electron's energy is taken from its orbital, as calculated in the same structure without that carrier. Not all of that study's levels are settled.", "At a charge of +1, it has 6 O at 1.99 to 2.04 Å, where Sn had 6 O at 2.06 to 2.12 Å. At a charge of −1, it has 6 O at 2.23 to 2.32 Å, where Sn had 6 O at 2.06 to 2.12 Å.", "At a charge of −1, DD-RSH-CAM leaves a force of 0.9 eV/Å, net of any in the perfect cell, on an atom, so that state might gain up to some tenths of an eV by relaxing. With self-interaction taken out, the study in r²SCAN traps an electron 0.89 eV from the conduction-band bottom, at a charge of 0. Methods can differ by half an eV or more on such a carrier, even on one structure.", "These further numbers aren't settled. A state at a charge of 0 isn't counted, since a carrier is bound less than in r²SCAN with its self-interaction taken out. If it is counted, then by DD-RSH-CAM's own states, at +1, 0 and −1, the metastable (+1/0) lies 0.29 eV below the conduction-band bottom.", "The remaining notes are on the crystal's structure and ground state.", "The crystal lies 13 meV per atom above another structure of this formula, a measured one (COD 9015404) in space group Pnma."]}, "run_times": {"this_property": ["Our DFT code, r²SCAN DFPT permittivity and Born charges with their ground state (10 atoms, 4×4×4 k-mesh, further k-points of its own for the field's response): 8 s on 16 vCPUs (AMD EPYC).", "Our DFT code, RPA@r²SCAN dielectric matrix at one q-point with its ground state (10 atoms, 4 k-points, 1,200 empty bands, 150 eV screening cutoff): 9 s on 16 vCPUs (AMD EPYC).", "Our DFT code, DD-RSH-CAM single point (10 atoms, 50 k-points): 20 s on 16 vCPUs (AMD EPYC).", "Our DFT code, DD-RSH-CAM's screened stand-in single point with band energies (10 atoms, 50 k-points, bands at 2 k-points): 29 s on 16 vCPUs (AMD EPYC).", "Our DFT code, HSE06 single point with band energies (10 atoms, 50 k-points, bands at 2 k-points): 24 s on 16 vCPUs (AMD EPYC).", "Our DFT code, r²SCAN single point with band energies (10 atoms, 196 k-points, bands at 4 k-points): 8 s on 4 vCPUs (AMD EPYC).", "Our DFT code, r²SCAN DFPT Γ-point phonons, permittivity and Born charges with their ground state (10 atoms, 4×4×4 k-mesh, further k-points of its own for the field's response): 13 s on 16 vCPUs (AMD EPYC).", "pydefect, finite-size charge corrections, 16 runs: 2 to 3 s each on 4 vCPUs, summing to 33 s.", "Its runs, timed or not, include those on the perfect crystal, and the semilocal search for the defect's structures."]}}